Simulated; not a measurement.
{"formula": "Ag4Au5In", "space_group": "P4/mmm", "property": "relaxed structure and formation energy", "method": {"name": "r²SCAN", "program": "dft", "known_error": "On alloys and other crystals with few anions or none in our tests, it missed measured formation enthalpies by 0.05 eV per atom and volumes by 1.5% on average. Its competing phases and elements may have used any of our builds. Put on one zero, their energies agreed within 0.13 meV per atom in nine of ten, but about one magnetic run in fifty ended in another state."}, "notes": ["A learned potential took the relaxation's first steps, and DFT finished it. No distortion of lower symmetry was looked for, except any that an order of spins or orbitals brings, so the crystal may be unstable against one.", "The values with spin–orbit coupling rest on a further run, with no atom moved. All the others leave it out.", "The hull is built from a list of measured and predicted phases of these elements, in the same method. Most of those were relaxed by a learned potential and then loosely by DFT, which in a few left the potential's cell as it was.", "In our tests the cohesive energies of 22 transition metals missed by 0.4 eV per atom on average, and a compound carries its elements' errors in proportion.", "The states at the Fermi level are averaged over about 0.1 eV.", "A label such as Ag1 counts that element's sites, in the structure's order.", "The formation energy is relative to fcc Ag, fcc Au and tetragonal In.", "Our list of phases has no other structure of this formula, so none was compared."], "values": {"formation_energy_eV_per_atom": -0.073, "energy_above_hull_meV_per_atom": 46, "cohesive_energy_eV_per_atom": 3.17, "band_gap_eV": 0.0, "states_at_fermi_level_per_eV_per_atom": 0.32, "unenhanced_sommerfeld_coefficient_mJ_per_K2_per_mol_of_atoms": 0.74, "density_g_per_cm3": 14.07, "volume_Å3_per_atom": 18.06, "magnetic_order": "none", "formation_energy_with_spin_orbit_eV_per_atom": -0.068, "band_gap_with_spin_orbit_eV": 0.0, "states_at_fermi_level_with_spin_orbit_per_eV_per_atom": 0.33, "dimensions_of_bonding": 3, "is_polar": false, "nearest_neighbours_Å": {"Ag–Ag": 2.85, "Au–Au": 2.85, "Au–In": 2.92}, "neighbours": {"Ag1": "2 Ag at 2.85 and 2.86 Å and 8 Au at 2.87 Å", "Ag2": "1 Ag at 2.86 Å, 8 Au (4 at 2.88 and 4 at 2.89 Å) and 1 In at 2.96 Å", "Au1": "2 Au at 2.85 Å and 8 Ag at 2.87 Å", "Au2": "2 Au at 2.85 and 2.89 Å and 8 Ag (4 at 2.87 and 4 at 2.88 Å)", "Au3": "2 Au at 2.89 and 3.01 Å, 4 Ag at 2.89 Å and 4 In at 2.92 Å", "In": "8 Au at 2.92 Å and 2 Ag at 2.96 Å"}, "shortest_distances_of_other_pairs_Å": {"In–In": 3.53}, "lowest_mixture_of_other_formulas": [{"formula": "AgAu", "space_group": "P4/mmm", "share_of_atoms": 0.8, "formation_energy_eV_per_atom": -0.079, "structure_is_by_analogy": true}, {"formula": "AuIn", "space_group": "Cmcm", "share_of_atoms": 0.2, "formation_energy_eV_per_atom": -0.28, "structure_is_from": "our own calculations"}], "energy_above_that_mixture_meV_per_atom": 46}, "structure": {"cell": {"a": 3.532, "c": 14.484}, "sites": [["Ag", "2g", 0, 0, 0.0984], ["Ag", "2g", 0, 0, 0.2955], ["Au", "1c", 0.5, 0.5, 0], ["Au", "2h", 0.5, 0.5, 0.1966], ["Au", "2h", 0.5, 0.5, 0.396], ["In", "1b", 0, 0, 0.5]], "relaxed_in": "r²SCAN", "before_relaxation": {"source": "a calculated one from the Alexandria database", "space_group": "P4/mmm", "cell": {"a": 3.526, "c": 14.952}, "sites": [["Ag", "2g", 0, 0, 0.098], ["Ag", "2g", 0, 0, 0.2944], ["Au", "1c", 0.5, 0.5, 0], ["Au", "2h", 0.5, 0.5, 0.1959], ["Au", "2h", 0.5, 0.5, 0.3947], ["In", "1b", 0, 0, 0.5]]}}, "notes_on_the_results": {"notes": ["No lower state came from starting with parallel spins."]}, "run_times": {"relaxation_and_ground_state": ["The learned potential PET-MAD, first guess at the structure, which DFT may not use (10 atoms): 20 s on 4 vCPUs (AMD EPYC).", "r²SCAN single point, 5 runs (10 atoms): from 9 s (50 k-points, spin-polarised) to 22 s (484 k-points) on 4 vCPUs, summing to 75 s.", "r²SCAN relaxation, 2 runs (10 atoms): 9 s (256 k-points, 6 steps) and 17 s (484 k-points, 4 steps) on 16 vCPUs.", "r²SCAN single point with band energies (10 atoms, 256 k-points, bands at 141 k-points): 12 s on 16 vCPUs (AMD EPYC).", "r²SCAN single point with density of states (10 atoms, 98 k-points, 784-point k-mesh for the density of states): 14 s on 4 vCPUs (AMD EPYC).", "r²SCAN+SOC single point with density of states (10 atoms, 98 k-points, 784-point k-mesh for the density of states): 90 s on 16 vCPUs (AMD EPYC).", "Together these used 41 vCPU-minutes."]}}